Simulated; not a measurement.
{"material": "amorphous SiO₂/largely crystalline HfO₂ with an oxide layer of 75% Zr and 25% Lu", "family": "dipole layers between amorphous silica and largely crystalline hafnia", "design": {"dopant": "Zr", "codopant": "Lu", "share": 25}, "added_cations_1e14_per_cm2": {"Lu": 1.81, "Zr": 5.44}, "method": "Learned potentials made this structure. NEP89 quenched the two films, and PET-MAD relaxed them, and then, with every mass set to 25 u, melted the middle of the stack at 5000 K, held it at 3200 K for 4.5 ps, cooled it to 1400 K in 9 ps and then to 100 K, and relaxed it. r²SCAN at 500 eV (PAW, Γ point, dipole correction) then relaxed it for up to 12 steps, towards 0.12 eV/Å. Atoms tagged 0 stayed where the potentials put them, and those tagged 2 moved as one body. The undoped stacks' and crystalline oxides' values were calculated beforehand in the DFT code, with the same PAW files. A threshold shift is the vacuum step of a blank, which is the same stack with a layer of HfO₂, less this stack's.", "check_against_measurements": "This method missed its check: for six elements, differences between mean shifts were 0.32 V off, where 0.25 was allowed and predicting no change gives 0.44. That supports a large change's direction, and not its size. The other quantities are unchecked. No measured shift was compared for Lu. No measured shift was compared for Zr.", "limits": "There is no silicon channel, gate metal or fixed charge, and the layer was put at the interface by hand. The potentials have no explicit long-range electrostatics. PET-MAD's energies favour large dipoles more than r²SCAN's do, so it probably exaggerates differences between layers. The slab's free faces can set its gap. The melt's height is fixed by an assumed volume for each oxide, which the added thickness mostly repeats.", "note": "This is one small glass. Its step scatters from glass to glass by 0.6 to 1.2 V, depending on the layer, so only the mean of many is a prediction. A state's shares are as the DFT code divides it among the atoms, and another division would give other shares.", "zero_of_the_shifts": "The blank only adds HfO₂ to HfO₂, which should shift nothing, yet its vacuum step lies 0.26 ± 0.05 V from that of the stack with no layer, for an unknown cause. So the zero of these shifts is unsure by about that much, and those from the blank were mostly more negative than the measured ones. This layer's mean shift is negative from the blank and positive from the stack with no layer, so the calculation doesn't show which way it moves a threshold.", "threshold_shift_of_all_cells_V": {"mean": -0.093, "standard_error": 0.061, "cells": 127, "mean_from_the_stack_with_no_layer": 0.165}, "r2SCAN": {"vacuum_step_hafnia_less_silica_eV": -1.836, "slab_gap_eV": 4.13, "highest_filled_state_shares": {"O": 0.93, "Si": 0.01, "Hf": 0.02, "Zr": 0.01, "Lu": 0.03}, "lowest_empty_state_shares": {"O": 0.35, "Si": 0.0, "Hf": 0.13, "Zr": 0.52, "Lu": 0.01}, "threshold_shift_V": -0.167, "largest_force_left_eV_per_angstrom": 0.105, "dopants": {"Lu": {"effective_coordination_number": 4.45, "oxygen_bond_angstrom": 2.178, "share_of_its_oxygens_on_Si": 0.4, "share_of_its_oxygens_on_Hf": 0.6}, "Zr": {"effective_coordination_number": 5.76, "oxygen_bond_angstrom": 2.094, "share_of_its_oxygens_on_Si": 0.19, "share_of_its_oxygens_on_Hf": 0.84}}, "Si_O_Si_bridges": 42, "oxygens_on_one_Si": 12, "O_O_bonds": 0}, "structure_from_the_learned_potentials": {"cell_angstrom": [10.5, 10.5, 30.0], "elements": "O O Si O Si Si Si O O O O Si O O O O O O O Si O Si O Si O Si Si O O Si O Si O O O O O Si O O Si O Si Si O O Si O O O O Si Si O O O Si O Si O O O O O O O O Si O Si Si O Hf O O Hf O Hf O O Hf O Hf O O O O O Hf Hf O O Hf O O O O Hf O O Hf O O O O O O O Hf Hf O O O O Hf O Hf O Hf Hf O O Hf Hf Hf O O Hf O O Hf O Hf O O O O Hf O Hf O O O O Zr O O Lu O Zr O O O Zr O Zr Lu O O O O O O Zr O O Zr", "tags": "01110001101101101001010101101101101111000100010111111011000110001001110122111111122221211221121121211211112212212122222112221121222221112211212111111111111111111111111", "positions_angstrom": [[1.367, 3.552, 9.314], [1.64, 2.676, 11.652], [7.03, 4.658, 9.821], [5.397, 7.075, 12.882], [2.68, 0.043, 7.519], [1.785, 3.06, 7.817], [7.221, 2.867, 6.202], [4.679, 9.565, 13.253], [1.03, 10.438, 11.878], [1.906, 1.447, 7.75], [6.676, 10.415, 11.747], [4.23, 8.174, 12.513], [5.672, 4.278, 8.906], [1.829, 2.004, 16.413], [7.193, 7.901, 11.144], [3.459, 10.0, 8.865], [5.8, 4.17, 14.336], [0.466, 3.497, 6.892], [2.461, 7.602, 8.844], [1.415, 0.812, 15.336], [6.526, 1.433, 5.801], [1.516, 6.617, 12.363], [8.234, 2.994, 7.554], [7.586, 9.445, 10.842], [9.153, 5.465, 6.825], [6.834, 6.696, 12.167], [0.796, 1.477, 12.352], [6.089, 9.77, 7.035], [9.114, 9.59, 11.312], [6.009, 0.037, 13.224], [8.081, 5.749, 9.143], [0.178, 9.24, 11.183], [1.789, 5.421, 11.255], [5.876, 3.805, 6.415], [2.392, 10.036, 15.411], [0.511, 7.766, 11.78], [6.582, 5.405, 11.214], [1.094, 3.993, 10.857], [10.291, 7.312, 8.138], [7.688, 7.738, 7.613], [4.943, 3.433, 7.726], [2.735, 3.539, 18.491], [8.811, 6.591, 7.945], [9.366, 3.856, 6.672], [3.839, 0.305, 6.371], [4.022, 8.521, 10.959], [5.399, 0.698, 6.767], [8.238, 1.466, 17.438], [10.02, 4.2, 11.274], [7.946, 6.567, 13.347], [3.205, 7.085, 15.407], [8.395, 6.333, 14.93], [8.826, 3.13, 11.631], [5.242, 8.067, 8.825], [7.814, 3.307, 10.349], [0.991, 5.891, 13.699], [3.756, 8.474, 9.396], [8.5, 3.417, 5.283], [6.584, 8.789, 8.202], [5.74, 1.628, 13.434], [4.655, 7.01, 17.47], [1.533, 9.385, 7.222], [3.312, 3.668, 7.515], [7.314, 9.8, 9.251], [9.582, 7.32, 15.569], [0.505, 9.265, 9.615], [5.182, 1.82, 7.958], [3.069, 2.994, 16.915], [9.711, 1.786, 12.007], [6.654, 2.896, 13.954], [1.046, 8.33, 8.401], [1.325, 1.542, 13.878], [8.29, 9.571, 23.183], [4.792, 0.507, 24.71], [7.367, 2.302, 15.367], [2.986, 8.625, 16.797], [3.031, 5.976, 19.295], [6.403, 2.816, 17.345], [1.323, 1.472, 20.913], [5.321, 4.558, 17.26], [10.08, 2.551, 20.615], [10.037, 5.439, 22.901], [1.285, 4.32, 23.187], [3.04, 0.183, 22.898], [3.038, 5.431, 22.892], [9.827, 6.512, 18.72], [10.04, 0.188, 22.89], [4.687, 1.433, 20.84], [4.938, 5.418, 19.065], [6.54, 6.907, 24.283], [1.288, 0.505, 24.711], [9.997, 3.853, 19.069], [6.624, 7.9, 20.66], [1.285, 2.948, 24.661], [4.487, 2.201, 16.903], [7.96, 4.247, 17.448], [4.785, 2.949, 24.665], [10.184, 8.084, 17.346], [3.037, 2.905, 22.705], [1.131, 6.694, 20.57], [8.289, 0.156, 19.146], [8.287, 5.759, 24.717], [1.474, 7.081, 17.243], [10.155, 1.079, 19.116], [1.343, 4.022, 20.848], [10.268, 0.589, 15.552], [10.038, 8.162, 22.704], [6.539, 8.16, 22.7], [6.38, 2.511, 20.706], [10.039, 6.909, 24.289], [4.789, 5.758, 24.706], [4.615, 4.016, 20.907], [10.04, 2.912, 22.703], [8.239, 9.312, 21.077], [3.04, 6.904, 24.28], [3.039, 8.157, 22.696], [10.04, 1.656, 24.285], [6.541, 0.188, 22.893], [6.54, 1.654, 24.288], [2.982, 2.613, 20.497], [9.798, 9.096, 19.14], [8.29, 0.506, 24.711], [1.289, 9.571, 23.182], [3.039, 1.654, 24.289], [1.176, 5.193, 18.997], [4.812, 9.28, 21.007], [8.288, 8.201, 24.656], [3.015, 7.63, 20.603], [4.788, 8.199, 24.654], [8.291, 2.947, 24.658], [4.788, 4.316, 23.186], [6.54, 5.435, 22.895], [8.289, 4.323, 23.188], [4.92, 6.775, 20.695], [7.069, 10.078, 14.378], [8.343, 3.997, 21.07], [1.291, 8.199, 24.655], [4.79, 9.57, 23.182], [6.756, 6.593, 18.858], [1.281, 10.405, 19.393], [1.291, 5.758, 24.712], [1.303, 9.202, 21.023], [6.534, 2.909, 22.708], [0.689, 4.668, 16.991], [8.286, 5.09, 19.319], [6.618, 9.205, 19.081], [1.125, 9.524, 17.502], [9.55, 3.434, 16.516], [6.472, 3.876, 19.28], [1.616, 5.797, 15.579], [3.06, 4.316, 15.877], [2.973, 0.97, 19.057], [8.269, 6.665, 20.869], [9.936, 7.789, 20.673], [8.273, 9.276, 17.039], [6.316, 8.076, 17.314], [4.941, 5.654, 15.517], [9.001, 4.855, 15.1], [6.288, 1.282, 18.893], [2.848, 7.426, 12.827], [3.087, 8.87, 19.019], [4.866, 9.551, 17.173], [8.2, 1.499, 20.655], [8.33, 0.333, 15.743], [7.868, 3.244, 12.929], [6.981, 6.786, 15.771], [4.701, 10.413, 19.29]]}, "structure_after_r2SCAN": {"cell_angstrom": [10.5, 10.5, 30.0], "elements": "O O Si O Si Si Si O O O O Si O O O O O O O Si O Si O Si O Si Si O O Si O Si O O O O O Si O O Si O Si Si O O Si O O O O Si Si O O O Si O Si O O O O O O O O Si O Si Si O Hf O O Hf O Hf O O Hf O Hf O O O O O Hf Hf O O Hf O O O O Hf O O Hf O O O O O O O Hf Hf O O O O Hf O Hf O Hf Hf O O Hf Hf Hf O O Hf O O Hf O Hf O O O O Hf O Hf O O O O Zr O O Lu O Zr O O O Zr O Zr Lu O O O O O O Zr O O Zr", "tags": "01110001101101101001010101101101101111000100010111111011000110001001110122111111122221211221121121211211112212212122222112221121222221112211212111111111111111111111111", "positions_angstrom": [[1.367, 3.552, 9.314], [1.496, 2.636, 11.64], [6.993, 4.688, 9.813], [5.219, 7.077, 12.872], [2.68, 0.043, 7.519], [1.785, 3.06, 7.817], [7.221, 2.867, 6.202], [4.431, 9.581, 13.208], [0.902, 10.43, 11.902], [1.906, 1.447, 7.75], [6.492, 10.417, 11.676], [4.045, 8.16, 12.502], [5.672, 4.278, 8.906], [1.355, 2.054, 16.436], [7.069, 7.925, 11.172], [3.459, 10.0, 8.865], [5.479, 4.202, 14.161], [0.466, 3.497, 6.892], [2.461, 7.602, 8.844], [0.981, 0.874, 15.343], [6.526, 1.433, 5.801], [1.33, 6.593, 12.326], [8.234, 2.994, 7.554], [7.483, 9.455, 10.848], [9.153, 5.465, 6.825], [6.658, 6.707, 12.149], [0.615, 1.468, 12.341], [6.089, 9.77, 7.035], [9.013, 9.602, 11.304], [5.744, 0.071, 13.108], [8.081, 5.749, 9.143], [0.075, 9.245, 11.158], [1.66, 5.402, 11.236], [5.876, 3.805, 6.415], [1.905, 10.062, 15.425], [0.361, 7.758, 11.737], [6.465, 5.437, 11.17], [0.985, 3.965, 10.845], [10.291, 7.312, 8.138], [7.688, 7.738, 7.613], [4.943, 3.433, 7.726], [2.35, 3.546, 18.464], [8.811, 6.591, 7.945], [9.366, 3.856, 6.672], [3.839, 0.305, 6.371], [3.947, 8.506, 10.952], [5.399, 0.698, 6.767], [7.697, 1.404, 17.42], [9.905, 4.163, 11.265], [7.728, 6.515, 13.342], [2.699, 7.088, 15.364], [8.029, 6.262, 14.934], [8.681, 3.12, 11.639], [5.242, 8.067, 8.825], [7.708, 3.314, 10.344], [0.705, 5.88, 13.62], [3.756, 8.474, 9.396], [8.5, 3.417, 5.283], [6.584, 8.789, 8.202], [5.467, 1.661, 13.27], [4.172, 6.965, 17.384], [1.533, 9.385, 7.222], [3.312, 3.668, 7.515], [7.314, 9.8, 9.251], [9.229, 7.243, 15.541], [0.505, 9.265, 9.615], [5.182, 1.82, 7.958], [2.619, 3.031, 16.872], [9.538, 1.762, 11.978], [6.361, 2.918, 13.853], [1.046, 8.33, 8.401], [1.027, 1.592, 13.891], [7.715, 9.46, 23.133], [4.217, 0.396, 24.66], [6.929, 2.301, 15.319], [2.476, 8.604, 16.755], [2.497, 5.98, 19.205], [5.921, 2.778, 17.272], [0.772, 1.408, 20.859], [4.901, 4.549, 17.094], [9.518, 2.478, 20.562], [9.463, 5.328, 22.852], [0.711, 4.209, 23.137], [2.465, 0.072, 22.849], [2.464, 5.319, 22.842], [9.315, 6.452, 18.694], [9.465, 0.077, 22.841], [4.142, 1.335, 20.803], [4.397, 5.415, 18.878], [5.965, 6.795, 24.234], [0.713, 0.394, 24.662], [9.474, 3.785, 19.023], [6.084, 7.818, 20.597], [0.71, 2.836, 24.612], [4.012, 2.202, 16.81], [7.484, 4.172, 17.428], [4.21, 2.838, 24.615], [9.68, 8.046, 17.339], [2.463, 2.794, 22.655], [0.603, 6.636, 20.55], [7.734, 0.101, 19.129], [7.712, 5.648, 24.668], [0.982, 7.094, 17.215], [9.595, 1.02, 19.08], [0.806, 3.949, 20.81], [9.824, 0.764, 15.547], [9.464, 8.051, 22.655], [5.964, 8.049, 22.651], [5.803, 2.482, 20.637], [9.465, 6.798, 24.24], [4.214, 5.646, 24.657], [4.073, 3.903, 20.918], [9.465, 2.801, 22.654], [7.675, 9.232, 21.033], [2.465, 6.793, 24.23], [2.464, 8.045, 22.646], [9.466, 1.544, 24.235], [5.966, 0.076, 22.844], [5.965, 1.542, 24.239], [2.456, 2.54, 20.464], [9.247, 9.045, 19.116], [7.716, 0.394, 24.661], [0.714, 9.459, 23.133], [2.465, 1.542, 24.24], [0.662, 5.15, 19.005], [4.235, 9.18, 20.952], [7.714, 8.089, 24.607], [2.496, 7.579, 20.543], [4.214, 8.087, 24.604], [7.716, 2.836, 24.609], [4.214, 4.204, 23.136], [5.965, 5.324, 22.845], [7.715, 4.211, 23.139], [4.397, 6.685, 20.584], [6.764, 10.098, 14.283], [7.77, 3.917, 21.006], [0.716, 8.088, 24.606], [4.216, 9.458, 23.133], [6.266, 6.566, 18.76], [0.738, 10.363, 19.358], [0.716, 5.647, 24.663], [0.75, 9.134, 20.972], [5.959, 2.797, 22.658], [0.263, 4.644, 17.013], [7.743, 5.027, 19.26], [6.075, 9.156, 19.026], [0.567, 9.519, 17.458], [9.156, 3.34, 16.574], [5.879, 3.866, 19.212], [1.106, 5.813, 15.563], [2.594, 4.338, 15.824], [2.432, 0.933, 19.005], [7.718, 6.589, 20.826], [9.389, 7.714, 20.622], [7.794, 9.219, 16.958], [5.846, 8.04, 17.241], [4.49, 5.616, 15.352], [8.652, 4.796, 15.143], [5.728, 1.254, 18.848], [2.68, 7.377, 12.789], [2.55, 8.836, 18.959], [4.368, 9.498, 17.118], [7.635, 1.438, 20.613], [7.906, 0.338, 15.71], [7.673, 3.215, 12.917], [6.592, 6.726, 15.718], [4.158, 10.357, 19.242]]}, "run_times": ["melt and quench of 2 cells with the learned potential PET-MAD, 64 runs (167 atoms): 2,313 to 8,141 s each on 4 vCPUs (AMD EPYC, Intel Xeon).", "r²SCAN relaxation, 128 runs (167 atoms): 123 to 738 s each on 16 vCPUs (AMD EPYC, Intel Xeon).", "HSE06 single point, 4 runs (167 atoms): 659 to 696 s each on 16 vCPUs (AMD EPYC)."]}